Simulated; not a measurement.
{"formula": "NaPbCu2Br6", "space_group": "C2/c", "property": "magnetic ground state among collinear orders", "method": {"name": "r²SCAN+U+rVV10 (U = 3 eV on Cu)", "program": "dft", "known_error": "It can choose the wrong order, or give one to a crystal that really has none, and on three antiferromagnets of divalent Cu in our tests, r²SCAN with a U made the strongest coupling 1.3 to 1.9 times the measured one. Its competing phases and elements may have used any of our builds. Put on one zero, their energies agreed within 0.13 meV per atom in nine of ten, but about one magnetic run in fifty ended in another state."}, "notes": ["The moments are spins alone, and a site's is that within a sphere whose radius is about 0.4 of its atom's shortest bond.", "A label such as Br1 counts that element's sites, in the structure's order.", "The values with spin–orbit coupling rest on a further run, with no atom moved and the spins started along c. All the others leave it out."], "caution": "Some of these results are doubtful; see the notes after them.", "values": {"magnetic_order": "antiferromagnetic", "kind_of_order_is_decided_in_this_method": false, "net_moment_μB_per_formula_unit": 0.0, "site_moments_μB": {"Cu": [0.27, -0.27], "Br1": [0.04, -0.04], "Br3": [0.08, -0.08]}, "with_spin_orbit": {"sizes_of_spin_moments_μB": {"Cu": 0.26}}, "without_it_on_the_same_k_points": {"sizes_of_spin_moments_μB": {"Cu": 0.27}}, "list_of_orders": [{"order": "the ground state's order (spins opposed in none of the Cu–Cu pairs at 4.15 Å, all at 4.89 Å and all at 5.14 Å)", "energy_meV_per_magnetic_atom": -0.4}, {"order": "parallel spins", "energy_meV_per_magnetic_atom": 0}, {"order": "spins opposed in none of the Cu–Cu pairs at 4.15 Å, all at 4.89 Å and none at 5.14 Å", "energy_meV_per_magnetic_atom": 0.3}, {"order": "spins opposed in none of the Cu–Cu pairs at 4.15 Å, none at 4.89 Å and all at 5.14 Å", "energy_meV_per_magnetic_atom": 1.3}, {"order": "spins opposed in all of the Cu–Cu pairs at 4.15 Å, none at 4.89 Å and all at 5.14 Å", "energy_meV_per_magnetic_atom": 47}]}, "structure": {"cell": {"a": 13.448, "b": 12.008, "c": 7.358, "beta": 101.23}, "sites": [["Na", "4e", 0, 0.2126, 0.25], ["Pb", "4e", 0, 0.6021, 0.25], ["Cu", "8f", 0.1853, 0.0801, 0.7994], ["Br", "8f", 0.1324, 0.2382, 0.6097], ["Br", "8f", 0.1228, 0.4033, 0.1404], ["Br", "8f", 0.1412, 0.0746, 0.0975]], "relaxed_in": "r²SCAN+U+rVV10 (U = 3 eV on Cu)", "starting_structure": "a calculated one from the Alexandria database"}, "ground_state": {"method": "r²SCAN+U+rVV10", "program": "dft", "energy_above_hull_meV_per_atom": 63}, "notes_on_the_results": {"notes": ["By their coarse meshes of k-points, the list's energies can be several meV off.", "The crystal's relaxation moved far from the starting structure.", "The magnetic order is undecided, since the lowest states are too close to rank with confidence. One of them has a net moment of 1.0 μB per formula unit, and the values are for another. Spins are parallel out to 4.15 Å, and opposed in all of the Cu–Cu pairs at 4.89 Å and in all at 5.14 Å. The spins form alternating (100) layers, 1.7 to 4.9 Å apart.", "This is the lowest state found from 17 collinear starts. The list's distances and energies, per Cu, are from rougher runs with fewer k-points, on the structure relaxed from parallel spins. With the full k-points, and relaxed only where that promised a gain, this state lies 0.8 meV per Cu below parallel spins. Relaxing this order promised next to no gain, so its structure is the one to which the parallel start relaxed. The list leaves out further states, from +8.1 up.", "The electrons with a U may settle in several states, and this is the lowest that a search found in this cell.", "The crystal comes out as a metal with its U, which suits insulators: a U favours moments, and an order of charges or orbitals that would open a gap can be missed."]}}